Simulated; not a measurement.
{"formula": "ZrNiRhAl", "space_group": "F-43m", "property": "orbital make-up of the electronic states", "method": {"name": "r²SCAN, with Löwdin's projections of the states", "program": "our DFT code", "known_error": "In our tests on 61 crystals, our DFT code and VASP agreed within 0.05 eV on a centre and 1 point on a share nine times in ten, but another choice of orbitals often changes a share by 10 to 60% of itself, and typically moves a centre by 0.1 eV, or by 0.3 for an early metal's d and 0.7 for a metal's p."}, "notes": ["Our DFT code projects the states on free atoms' orbitals, made orthogonal by Löwdin's method, and our own script averages over energy, so counts and shares are approximate.", "A shell's centre is the mean energy of the middle 80% of its filled states, over all its element's atoms, and its marks are the means around their 10% and 90% points. Its count includes its share of the bonds, so a formally empty shell has one too.", "Energies are from the Fermi level, and states are counted down to −12 eV, or −17 for Zr 4d and Al 3p. A shell may have gaps between its marks, so its centre is a mean and needn't be a level. Weight in a distant band can pull a mark far out, and the centre too.", "Densities of states are of both spins, and are converged to about 5%, except beside narrow peaks and in dips. Those at the Fermi level are averaged over about 0.1 eV, so beside a steep edge they take in its tail.", "The rest of the states lies in shells that aren't named, such as most elements' outer s, or in no orbital, as between the atoms. Most metals' empty p shells aren't projected on, so their neighbours' counts and shares take in part of that weight."], "caution": "The crystal's structure or ground state is in some doubt; see the notes after the results.", "structure": {"cell": {"a": 6.21}, "sites": [["Zr", "4a", 0, 0, 0], ["Ni", "4c", 0.25, 0.25, 0.25], ["Rh", "4d", 0.75, 0.75, 0.75], ["Al", "4b", 0.5, 0.5, 0.5]], "relaxed_in": "r²SCAN", "starting_structure": "a calculated one from the Open Quantum Materials Database"}, "values": {"filled_shells": {"Zr 4d": {"electrons_per_atom": 3.1, "centre_eV": -3.01, "lower_mark_eV": -5.6, "upper_mark_eV": -0.6}, "Ni 3d": {"electrons_per_atom": 8.8, "centre_eV": -2.36, "lower_mark_eV": -3.7, "upper_mark_eV": -1.2}, "Rh 4d": {"electrons_per_atom": 8.3, "centre_eV": -3.16, "lower_mark_eV": -4.7, "upper_mark_eV": -1.5}, "Al 3p": {"electrons_per_atom": 2.4, "centre_eV": -3.32, "lower_mark_eV": -5.5, "upper_mark_eV": -0.6}}, "states_at_the_fermi_level_per_eV_per_atom": 0.22, "mean_states_per_eV_per_atom_in_ranges_from_the_fermi_level": {"−1.5 to 0 eV": 0.55, "−0.3 to 0 eV": 0.55, "0 to 0.3 eV": 0.31, "0 to 1.5 eV": 0.45}, "shares_at_the_fermi_level_percent": {"Rh 4d": 28, "Ni 3d": 25, "Zr 4d": 23, "Al 3p": 15, "the rest": 10}, "states_at_the_fermi_level_per_eV_per_atom_of_its_element": {"Zr 4d": 0.2, "Ni 3d": 0.22, "Rh 4d": 0.24, "Al 3p": 0.13}}, "ground_state": {"method": "r²SCAN", "program": "our DFT code", "energy_above_hull_meV_per_atom": 57, "magnetic_order": "antiferromagnetic"}, "notes_on_the_results": {"notes": ["Within 1.5 eV of the Fermi level the density of states, per eV and atom and averaged over about 0.1 eV, is highest (1.09) at the lower end of that range. Within 1.5 eV of the Fermi level it is lowest (0.13) at −0.90 eV.", "The remaining notes are on the crystal's structure and ground state.", "Only some starts reach its moments, and DFT often gives such a metal moments that the real one lacks, so this one's may not be real."]}, "run_times": {"this_property": ["Our DFT code, r²SCAN single point with density of states (8 atoms, 10×10×10 k-mesh, 18×18×18 k-mesh for the density of states, spin-polarised): 55 s on 16 vCPUs (AMD EPYC)."]}}